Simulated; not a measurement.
{"formula": "Sr2ErGaS5", "space_group": "Cmc2_1", "property": "relaxed structure and formation energy", "method": {"name": "r²SCAN", "program": "our DFT code", "known_error": "On compounds of trivalent lanthanides with 4f in the core in our tests, it missed measured volumes by 1.5% and five formation enthalpies by 0.1 eV per atom on average. Its competing phases and elements may have used any of our builds. Put on one zero, their energies agreed within 0.13 meV per atom in nine of ten, but about one magnetic run in fifty ended in another state."}, "notes": ["A learned potential took the relaxation's first steps, and DFT finished it. No distortion of lower symmetry was looked for, except any that an order of spins or orbitals brings, so the crystal may be unstable against one.", "The hull is built from a list of measured and predicted phases of these elements, in the same method. Most of those were relaxed by a learned potential and then loosely by DFT, which in a few left the potential's cell as it was.", "A label such as Sr1 counts that element's sites, in the structure's order.", "Our list of phases has no other structure of this formula, so none was compared.", "Er is calculated as trivalent, with its 4f electrons held in the core, so their moment and levels are left out. Its PAW file is pslibrary's, regenerated with an added f projector that was set by agreement with VASP.", "Holding 4f in the core leaves false steps in formation energy from one lanthanide to the next. The energy above the hull mostly cancels these steps. A frozen 4f shell overstates the lanthanides' contraction. In our r²SCAN tests against measured cells, insulators' volumes were typically 2% too large with Pr or Nd and 1 to 2% too small with Dy to Tm, against 0.5% too large with Y, La or Lu.", "The gap in r²SCAN is usually too narrow, but the 4f levels that are left out, above all Pr's and Tb's, can really lie inside a wide gap, and make the real one narrower still."], "structure": {"cell": {"a": 3.923, "b": 17.711, "c": 12.343}, "sites": [["Sr", "4a", 0, 0.1163, 0], ["Sr", "4a", 0, 0.1269, 0.358], ["Er", "4a", 0, 0.2074, 0.655], ["Ga", "4a", 0, 0.4432, 0.2504], ["S", "4a", 0, 0.0452, 0.6466], ["S", "4a", 0, 0.2933, 0.0094], ["S", "4a", 0, 0.3177, 0.3087], ["S", "4a", 0, 0.3536, 0.6761], ["S", "4a", 0, 0.4979, 0.9086]], "relaxed_in": "r²SCAN", "before_relaxation": {"source": "a calculated one from the Alexandria database", "space_group": "Cmc2_1", "cell": {"a": 3.94, "b": 17.851, "c": 12.378}, "sites": [["Sr", "4a", 0, 0.1169, 0], ["Sr", "4a", 0, 0.1262, 0.3588], ["Er", "4a", 0, 0.2081, 0.6555], ["Ga", "4a", 0, 0.4427, 0.2491], ["S", "4a", 0, 0.0464, 0.6438], ["S", "4a", 0, 0.293, 0.0095], ["S", "4a", 0, 0.3174, 0.3091], ["S", "4a", 0, 0.3539, 0.6762], ["S", "4a", 0, 0.4984, 0.9083]]}}, "values": {"formation_energy_eV_per_atom": -2.027, "energy_above_hull_meV_per_atom": 17, "band_gap_eV": 2.27, "gap_is_direct": true, "least_direct_gap_eV": 2.27, "density_g_per_cm3": 4.43, "volume_Å3_per_atom": 23.82, "magnetic_order_without_4f_moments": "none", "dimensions_of_bonding": 3, "is_polar": true, "nearest_neighbours_Å": {"Ga–S": 2.21, "Er–S": 2.6, "Sr–S": 2.98}, "neighbours": {"Sr1": "8 S at 2.98 to 3.39 Å", "Sr2": "7 S (6 at 3.00 to 3.06 and 1 at 3.43 Å) [1 more S at 3.84 Å]", "Er": "6 S at 2.60 to 2.87 Å [ErS₆ octahedron, uneven bonds, angles 82 to 95°]", "Ga": "4 S (1 at 2.21, 1 at 2.34 and 2 at 2.35 Å) [GaS₄ tetrahedron, angles 100 to 116°]", "S1": "2 Ga at 2.35 Å (113° apart), 1 Er at 2.87 Å and 1 Sr at 3.39 Å", "S2": "2 Er at 2.66 Å (95° apart) and 3 Sr (2 at 3.06 and 1 at 3.14 Å)", "S3": "1 Ga at 2.34 Å, 2 Er at 2.76 Å and 3 Sr (2 at 3.28 and 1 at 3.43 Å)", "S4": "1 Er at 2.60 Å and 4 Sr (2 at 2.98 and 2 at 3.00 Å)", "S5": "1 Ga at 2.21 Å and 4 Sr (2 at 3.02 and 2 at 3.09 Å)"}, "shortest_distances_of_other_pairs_Å": {"Er–Ga": 3.51, "Sr–Ga": 3.8, "Sr–Sr": 3.92, "Er–Er": 3.92, "Ga–Ga": 3.92, "Sr–Er": 3.93}, "lowest_mixture_of_other_formulas": [{"formula": "SrEr2S4", "space_group": "Pnma", "share_of_atoms": 0.389, "formation_energy_eV_per_atom": -2.469, "structure_is_from": "the Materials Project"}, {"formula": "SrGa2S4", "space_group": "Fddd", "share_of_atoms": 0.389, "formation_energy_eV_per_atom": -1.379, "structure_is_from": "the Materials Project"}, {"formula": "SrS", "space_group": "Fm-3m", "share_of_atoms": 0.222, "formation_energy_eV_per_atom": -2.464, "structure_is_from": "the Materials Project"}], "energy_above_that_mixture_meV_per_atom": 17}, "notes_on_the_results": {"notes": ["Through its 8 S, Sr1 shares faces with 2 Sr, edges with 4 Sr, 3 Er and 2 Ga, and corners with 4 Sr, 3 Er and 2 Ga. Through its 7 S, Sr2 shares faces with 2 Sr, edges with 4 Sr and 3 Er, and corners with 4 Sr, 2 Er and 3 Ga. Through its 6 S, Er shares edges with 6 Sr, 2 Er and 2 Ga, and corners with 5 Sr. Through its 4 S, Ga shares edges with 2 Sr and 2 Er, and corners with 5 Sr and 2 Ga (Ga–S–Ga 113°).", "The formation energy is relative to fcc Sr (ferromagnetic in r²SCAN, unlike the real metal; the moments lower that metal by about 8 meV per Sr atom), hcp Er (taken without spin, though weak 5d moments would lower that metal by about 20 meV per atom in r²SCAN with 4f frozen), α-Ga and orthorhombic S₈.", "No moments survive from a start with parallel spins.", "The band gap is direct, at Γ."]}, "run_times": {"relaxation_and_ground_state": ["The learned potential PET-OMat, first guess at the structure, which DFT may not use (18 atoms): 7 s on 4 vCPUs (Intel Xeon).", "Our DFT code, r²SCAN single point, 2 runs (18 atoms): 18 s (24 k-points, spin-polarised) and 18 s (120 k-points) on 4 vCPUs (AMD EPYC).", "Our DFT code, r²SCAN relaxation (18 atoms, 24 k-points, 8 steps): 25 s on 4 vCPUs (AMD EPYC).", "Our DFT code, r²SCAN single point with band energies (18 atoms, 24 k-points, bands at 48 k-points): 10 s on 16 vCPUs (AMD EPYC).", "Our DFT code, r²SCAN single point with band energies (18 atoms, 24 k-points, bands at 4 k-points): 17 s on 4 vCPUs (AMD EPYC).", "Together these used 8.3 vCPU-minutes."]}}